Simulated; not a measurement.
{"formula": "SrMn2Pt3", "space_group": "P6/mmm", "property": "electric field gradients and quadrupole couplings", "method": {"name": "r²SCAN", "program": "dft", "known_error": "These runs use the DFT code's usual PAW data, as the ground state did."}, "notes": ["The gradients are for atoms at rest. Vzz is the tensor's principal value of largest size. A coupling is the size of eQVzz/h, for the isotope's tabulated quadrupole moment Q (Stone, IAEA, INDC(NDS)-0833, 2021).", "Spin–orbit coupling is left out, which can move the gradients at and beside Pt. In our tests it moved some heavy elements' by next to nothing, and Bi's in Bi₂Se₃ by over half.", "We haven't compared a gradient at Pt with measurement, so the known error doesn't cover it.", "The gradients are those of the magnetic state, whose order, uneven filling of the orbitals or slight distortion can give a site a gradient or an asymmetry that the structure's symmetry forbids. Where it makes a site's atoms differ, the largest is given. An NQR line leaves out the hyperfine field of that order, which would split it.", "The remaining notes are on the crystal's structure and ground state.", "r²SCAN can give a metal moments that are too large, or that the real one lacks, and can choose the wrong order.", "r²SCAN's large moments on Mn made several metals' volumes over 5% too large in our tests."], "caution": "Some of these results are doubtful; see the notes after them.", "structure": {"cell": {"a": 5.627, "c": 4.109}, "sites": [["Sr", "1a", 0, 0, 0], ["Mn", "2c", "1/3", "2/3", 0], ["Pt", "3g", 0.5, 0, 0.5]], "relaxed_in": "r²SCAN", "starting_structure": "a calculated one from the Alexandria database"}, "values": {"sites": {"Sr": {"Vzz_1e21_V_per_m2": 1.11, "asymmetry": 0.0, "isotope": "87Sr", "quadrupole_coupling_size_MHz": 8.18, "highest_NQR_line_MHz": 1.36}, "Mn": {"Vzz_1e21_V_per_m2": -7.55, "asymmetry": 0.0, "isotope": "55Mn", "quadrupole_coupling_size_MHz": 60.2, "highest_NQR_line_MHz": 18.1}, "Pt": {"Vzz_1e21_V_per_m2": -21.9, "asymmetry": 0.21, "Vzz_axis": "at right angles to c"}}}, "ground_state": {"method": "r²SCAN", "program": "dft", "energy_above_hull_meV_per_atom": 75, "magnetic_order": "antiferromagnetic"}, "notes_on_the_results": {"notes": ["By Löwdin's projections in the DFT code, Pt's d orbitals hold 9.10 electrons, and dxy + dx²−y² − (dxz + dyz)/2 − dz² is +0.12, with z along the axis of Vzz. These counts move charge from anions to cations, so they compare only between sites with like neighbours, and to about 0.03 electron. A positive imbalance makes Vzz more positive, but uneven p orbitals, which aren't counted, often outweigh it.", "The gradient at Pt is what is left of large parts that cancel.", "At Sr and Mn, a coarser mesh of k-points may change the gradient by up to a quarter, or by 0.04 × 10²¹ V/m² where it is small."]}, "run_times": {"this_property": ["r²SCAN single point with electric field gradients (6 atoms, 4,500 k-points, spin-polarised): 2.5 min on 4 vCPUs (Intel Xeon).", "r²SCAN single point with electric field gradients on a coarser k-mesh as a check (6 atoms, 2,304 k-points, spin-polarised): 3.4 min on 4 vCPUs (Intel Xeon).", "r²SCAN single point (6 atoms, 972 k-points, spin-polarised): 2.1 min on 4 vCPUs (Intel Xeon).", "Together these used 32 vCPU-minutes."]}}